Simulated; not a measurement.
{"formula": "C14H12O8S", "space_group": "P-1", "property": "refractive index and optical absorption", "method": {"name": "r²SCAN+rVV10 by independent particles, moved to HSE06's gap, without excitons, local fields, phonons or spin–orbit coupling", "program": "dft", "known_error": "In our tests on three crystals of molecules or rare-gas atoms the refractive index was 6 to 9% too high, partly because their relaxed cells are denser than the measured ones."}, "notes": ["Local fields, which are strong in a molecule or a molecular ion, would lower the index most along its bonds, and can halve the birefringence, though they hardly changed a carbonate's.", "The onsets rest on HSE06's gap, which is too narrow in such crystals, and leave out excitons, which lower a real edge and so take back much of that error, or reverse it. In our two tests, that gap lay 0.3 and 0.4 eV above the measured edge of absorption.", "Coordinates of k are in the reciprocal axes of the conventional cell.", "The remaining notes are on the crystal's structure and ground state.", "In a crystal of molecules, the gap in r²SCAN+rVV10 was typically 35 to 45% narrower than by G₀W₀ in our tests."], "structure": {"cell": {"a": 6.055, "b": 7.097, "c": 15.938, "alpha": 93.94, "beta": 96.92, "gamma": 109.7}, "sites": [["C", "2i", 0.003, 0.1683, 0.1548], ["C", "2i", 0.0097, 0.2577, 0.9881], ["C", "2i", 0.02, 0.3057, 0.8996], ["C", "2i", 0.1315, 0.8165, 0.296], ["C", "2i", 0.1539, 0.7382, 0.3829], ["C", "2i", 0.2062, 0.8204, 0.9817], ["C", "2i", 0.2092, 0.865, 0.8984], ["C", "2i", 0.2098, 0.694, 0.2311], ["C", "2i", 0.2191, 0.2489, 0.1254], ["C", "2i", 0.2229, 0.294, 0.0422], ["C", "2i", 0.4156, 0.7729, 0.412], ["C", "2i", 0.469, 0.726, 0.2612], ["C", "2i", 0.4783, 0.9564, 0.669], ["C", "2i", 0.4976, 0.6504, 0.3483], ["H", "2i", 0, 0.1317, 0.2196], ["H", "2i", 0.0469, 0.1847, 0.7248], ["H", "2i", 0.0832, 0.8123, 0.4297], ["H", "2i", 0.0999, 0.5354, 0.2259], ["H", "2i", 0.3701, 0.8442, 0.0235], ["H", "2i", 0.3758, 0.9258, 0.8743], ["H", "2i", 0.3191, 0.3349, 0.6306], ["H", "2i", 0.3841, 0.2753, 0.1673], ["H", "2i", 0.3899, 0.3557, 0.0185], ["H", "2i", 0.3736, 0.7969, 0.6647], ["H", "2i", 0.4485, 0.7374, 0.4765], ["H", "2i", 0.4566, 0.3432, 0.786], ["O", "2i", 0.0108, 0.5243, 0.3712], ["O", "2i", 0.1998, 0.3946, 0.8717], ["O", "2i", 0.1976, 0.7603, 0.1484], ["O", "2i", 0.2163, 0.375, 0.4791], ["O", "2i", 0.2846, 0.0232, 0.3054], ["O", "2i", 0.3591, 0.4368, 0.3395], ["O", "2i", 0.3953, 0.0612, 0.7281], ["O", "2i", 0.4483, 0.0182, 0.5879], ["S", "2i", 0.1301, 0.3526, 0.3887]], "relaxed_in": "r²SCAN+rVV10", "starting_structure": "a measured one from the Crystallography Open Database"}, "values": {"refractive_index_at_long_wavelengths": 1.73, "electronic_permittivity": 2.98, "refractive_index_at_589_nm": 1.76, "refractive_index_at_589_nm_by_polarisation": {"at 21° from b": 1.62, "at 27° from a": 1.79, "at 22° from c": 1.86}, "birefringence_at_long_wavelengths": 0.213, "birefringence_at_589_nm": 0.243, "abbe_number": 31, "onset_of_direct_absorption_at_1_per_μm_eV": 4.6, "onset_above_band_gap_eV": 0.35, "onset_of_direct_absorption_at_10_per_μm_eV": 4.65, "direct_absorption_at_589_nm_per_μm": 0, "efficiency_of_an_ideal_solar_cell_0.5_μm_thick_by_direct_absorption_percent": 0.0}, "ground_state": {"method": "r²SCAN+rVV10", "program": "dft", "energy_above_hull_meV_per_atom": 282, "magnetic_order": "none"}, "notes_on_the_results": {"notes": ["Every transition is moved up by 0.75 eV, which makes the least direct gap 4.25 eV, as in HSE06. That is also its band gap.", "The transition across r²SCAN+rVV10's least direct gap, at the zone-boundary point k = (0.5, 0, 0), is forbidden or nearly so: its Kane energy 2|p|²/m is under 0.01 eV. The first transition at that point whose mean Kane energy is 1 eV or more lies 0.40 eV higher.", "Direct absorption that is under 1 per μm, but can still matter in a thick piece, begins at the least direct gap of 4.25 eV.", "Some polarisation reaches 1 per μm at 4.50 eV, and at 5.31 eV all of them do, a spread of 0.81 eV. The first polarisation lies at 33° from a and the last at 10° from b, 62° apart.", "Up to 11 eV, the mean ε₂, smoothed by 0.1 eV, has peaks of 1.9 at 5.1 eV, 3.0 at 6.3 eV, 1.5 at 8.1 eV and 1.4 at 9.2 eV.", "The remaining notes are on the crystal's structure and ground state.", "Its volume ends 6% smaller than in the measured structure from which it began. The calculation leaves out thermal and zero-point expansion."]}, "run_times": {"this_property": ["HSE06 single point with band energies (70 atoms, 12 k-points, bands at 6 k-points): 29 s on 32 vCPUs (Intel Xeon).", "r²SCAN+rVV10 single point with independent-particle optics (70 atoms, 30 k-points, 282 bands, k·p interpolation between the k-points): 60 s on 16 vCPUs (Intel Xeon).", "r²SCAN+rVV10 single point with independent-particle optics (70 atoms, 30 k-points, 1 k-point for the optics, 96 empty bands): 60 s on 16 vCPUs (Intel Xeon).", "Together these used 47 vCPU-minutes."]}}